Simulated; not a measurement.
{"series": "Dopants on 2.08% of the Sn sites of SnO₂ (5.7×10²⁰ cm⁻³)", "what_changes": "the dopant", "about": "These values are gathered from the members' own records, and the series may have further members that aren't given here. A pair of members is compared in the methods that have both. The methods disagree on it if two put it in opposite orders, each by more than any stated margin, and it's otherwise too close to tell if one is within that margin. Signs are counted likewise. A percentage is null where the mean size is within the margin. Agreement between methods doesn't show that they're right.", "quantities": [{"quantity": "free electrons for each dopant, with holes negative", "methods_and_checks": ["Plane-wave PAW calculations in VASP 6.6.1 (our patched build) of ordered supercells with the undoped lattice, on r²SCAN's structures (with rVV10 in a layered host), with no spin–orbit coupling. Our own script unfolds their bands onto the host's."], "agreement": {"margin": 0.15, "all methods": {"on_each_pair's_order": {"agree": 54, "disagree": 0, "too_close_to_tell": 51}}, "LAK against TASK": {"on_each_pair's_order": {"agree": 58, "disagree": 0, "too_close_to_tell": 47}, "mean_difference": 0.0167, "mean_absolute_difference_as_percent_of_the_mean_size": 4.6}, "r²SCAN against TASK": {"on_each_pair's_order": {"agree": 48, "disagree": 0, "too_close_to_tell": 43}, "mean_difference": 0.0407, "mean_absolute_difference_as_percent_of_the_mean_size": 10.4}}}, {"quantity": "the gap between the cell's own filled and empty bands, at the undoped lattice, in eV", "methods_and_checks": ["Plane-wave PAW calculations in VASP 6.6.1 (our patched build) of ordered supercells with the undoped lattice, on r²SCAN's structures (with rVV10 in a layered host), with no spin–orbit coupling. Our own script unfolds their bands onto the host's. It's over the k-points that were run, and counts the dopant's own bands. It's negative where they overlap, and isn't given where the carriers are clearly free or a band is partly filled."], "agreement": {"margin": 0.01, "all methods": {"on_each_pair's_order": {"agree": 32, "disagree": 3, "too_close_to_tell": 1}}, "LAK against TASK": {"on_each_pair's_order": {"agree": 32, "disagree": 3, "too_close_to_tell": 1}, "mean_difference": -0.361, "mean_absolute_difference_as_percent_of_the_mean_size": 17.1}, "r²SCAN against TASK": {"on_each_pair's_order": {"agree": 24, "disagree": 3, "too_close_to_tell": 1}, "mean_difference": -0.778, "mean_absolute_difference_as_percent_of_the_mean_size": 33.0}}}, {"quantity": "the change in the gap between the host's band edges, at the undoped lattice, in eV", "methods_and_checks": ["Plane-wave PAW calculations in VASP 6.6.1 (our patched build) of ordered supercells with the undoped lattice, on r²SCAN's structures (with rVV10 in a layered host), with no spin–orbit coupling. Our own script unfolds their bands onto the host's. None of these functionals has the carriers' dynamical screening, which narrows a real doped crystal's gap, and only the hybrid has part of their exchange. The gap's narrowing by carriers missed our check: for Si in β-Ga₂O₃ and Zn in GaAs, HSE06 gave only about 12% of that inferred from measurements, and the meta-GGAs about 5%. For 11 isovalent dopants in tetrahedral hosts and In₂O₃, HSE06's change of gap, with the lattice free, always had the measured sign, and a median error of 0.02 eV, or 18% (15 to 34% in the meta-GGAs). It missed our check on the differences between one host's dopants. The array's shape matters. For 147 dopants in two shapes of cell, scaled to one concentration, r²SCAN's change of gap differed by a median of 0.012 eV (28% of it), and for one in ten by over 0.04 eV, or more than its own size. The edges are the host's own, at Γ and at Γ, and each is the mean of any states that the dopant splits, at one k-point of the cell. Its own states, a split-off one or another valley may lie further into the gap."], "agreement": {"margin": 0.01, "all methods": {"on_each_pair's_order": {"agree": 80, "disagree": 0, "too_close_to_tell": 11}}, "TASK against r²SCAN": {"on_each_pair's_order": {"agree": 81, "disagree": 0, "too_close_to_tell": 10}, "mean_difference": -0.0113, "mean_absolute_difference_as_percent_of_the_mean_size": 12.8}, "LAK against r²SCAN": {"on_each_pair's_order": {"agree": 80, "disagree": 0, "too_close_to_tell": 11}, "mean_difference": -0.00643, "mean_absolute_difference_as_percent_of_the_mean_size": 7.0}}}, {"quantity": "the change in the gap once the lattice is free, in eV", "methods_and_checks": ["Plane-wave PAW calculations in VASP 6.6.1 (our patched build) of ordered supercells with the undoped lattice, on r²SCAN's structures (with rVV10 in a layered host), with no spin–orbit coupling. Our own script unfolds their bands onto the host's. None of these functionals has the carriers' dynamical screening, which narrows a real doped crystal's gap, and only the hybrid has part of their exchange. The gap's narrowing by carriers missed our check: for Si in β-Ga₂O₃ and Zn in GaAs, HSE06 gave only about 12% of that inferred from measurements, and the meta-GGAs about 5%. For 11 isovalent dopants in tetrahedral hosts and In₂O₃, HSE06's change of gap, with the lattice free, always had the measured sign, and a median error of 0.02 eV, or 18% (15 to 34% in the meta-GGAs). It missed our check on the differences between one host's dopants. The array's shape matters. For 147 dopants in two shapes of cell, scaled to one concentration, r²SCAN's change of gap differed by a median of 0.012 eV (28% of it), and for one in ten by over 0.04 eV, or more than its own size. The edges are the host's own, at Γ and at Γ, and each is the mean of any states that the dopant splits, at one k-point of the cell. Its own states, a split-off one or another valley may lie further into the gap. To that is added the undoped host's change of gap, in r²SCAN, under the strain that would free the doped cell."], "agreement": {"margin": 0.01, "all methods": {"on_each_pair's_order": {"agree": 81, "disagree": 0, "too_close_to_tell": 10}}, "TASK against r²SCAN": {"on_each_pair's_order": {"agree": 81, "disagree": 0, "too_close_to_tell": 10}, "mean_difference": -0.0114, "mean_absolute_difference_as_percent_of_the_mean_size": 17.4}, "LAK against r²SCAN": {"on_each_pair's_order": {"agree": 82, "disagree": 0, "too_close_to_tell": 9}, "mean_difference": -0.00671, "mean_absolute_difference_as_percent_of_the_mean_size": 9.8}}}, {"quantity": "the lattice's mean linear strain over the dopants' density, in Å³"}, {"quantity": "the scattering potential for electrons, in eV Å³", "methods_and_checks": ["Plane-wave PAW calculations in VASP 6.6.1 (our patched build) of ordered supercells with the undoped lattice, on r²SCAN's structures (with rVV10 in a layered host), with no spin–orbit coupling. Our own script unfolds their bands onto the host's. The array folds host states near the conduction edge onto each other, and the dopant's self-consistent potential mixes them. The scattering potential is the root-mean-square matrix element between those that first become nearly level, about 1.07 eV from the edge and 0.57 Å⁻¹ apart, times the cell's volume. Where a second band is nearly level at the same wavevector, the mean includes the element with it too, which may be zero by symmetry. In the Born approximation the rate of scattering between them goes as its square. It isn't a mobility, and says nothing of scattering between other states. It's left out where the dopant mixes them strongly with further levels. It hasn't been checked against measurements."], "agreement": {"margin": 10.0, "all methods": {"on_each_pair's_order": {"agree": 53, "disagree": 1, "too_close_to_tell": 21}}, "r²SCAN against TASK": {"on_each_pair's_order": {"agree": 41, "disagree": 1, "too_close_to_tell": 13}, "mean_difference": -16.4, "mean_absolute_difference_as_percent_of_the_mean_size": 19.9}, "LAK against TASK": {"on_each_pair's_order": {"agree": 40, "disagree": 0, "too_close_to_tell": 15}, "mean_difference": -7.27, "mean_absolute_difference_as_percent_of_the_mean_size": 13.8}}}, {"quantity": "the Fermi level's depth into the conduction band, in eV", "methods_and_checks": ["Plane-wave PAW calculations in VASP 6.6.1 (our patched build) of ordered supercells with the undoped lattice, on r²SCAN's structures (with rVV10 in a layered host), with no spin–orbit coupling. Our own script unfolds their bands onto the host's. The rise of the absorption edge, or of the Fermi level over the valence edge, missed our check: for 10 donors in oxides and GaN, HSE06's was always above the measured one, by a median of 0.24 eV, or 82%, and the meta-GGAs' by 0.23 to 0.29 eV. It had the right order in 39 of the 41 pairs of one lab's samples that differ by over 0.05 eV. Between two shapes of cell, for 120 donors and acceptors in r²SCAN, the dopant's effect on the Fermi level differed by a median of 0.006 eV (2% of its depth), and for one in ten by over 0.04 eV (9%). Its effect on the mass differed by under 4% of the mass for nine in ten."], "agreement": {"margin": 0.03, "all methods": {"on_each_pair's_order": {"agree": 8, "disagree": 0, "too_close_to_tell": 7}}, "TASK against r²SCAN": {"on_each_pair's_order": {"agree": 8, "disagree": 0, "too_close_to_tell": 7}, "mean_difference": -0.107, "mean_absolute_difference_as_percent_of_the_mean_size": 12.3}, "LAK against r²SCAN": {"on_each_pair's_order": {"agree": 8, "disagree": 0, "too_close_to_tell": 7}, "mean_difference": -0.0495, "mean_absolute_difference_as_percent_of_the_mean_size": 5.7}}}, {"quantity": "the electrons' optical mass, in free electron masses", "methods_and_checks": ["Plane-wave PAW calculations in VASP 6.6.1 (our patched build) of ordered supercells with the undoped lattice, on r²SCAN's structures (with rVV10 in a layered host), with no spin–orbit coupling. Our own script unfolds their bands onto the host's. The masses missed our check against measured plasma energies: for 10 pairs of host and dopant, HSE06's median error was 32%, and the meta-GGAs' 19 to 34%. In HSE06, Mo in In₂O₃ got no mass, and counts as a miss. P in Ge was within 1%, Sn in In₂O₃ about 10% too light, C in GaAs 45% too heavy, and Nb in SrTiO₃ 65% too light. Two labs' masses for Al in ZnO themselves differ by a factor of 1.8. Between two shapes of cell, for 120 donors and acceptors in r²SCAN, the dopant's effect on the Fermi level differed by a median of 0.006 eV (2% of its depth), and for one in ten by over 0.04 eV (9%). Its effect on the mass differed by under 4% of the mass for nine in ten."], "agreement": {"margin": 0.03, "all methods": {"on_each_pair's_order": {"agree": 0, "disagree": 0, "too_close_to_tell": 15}}, "TASK against r²SCAN": {"on_each_pair's_order": {"agree": 0, "disagree": 0, "too_close_to_tell": 15}, "mean_difference": 0.012, "mean_absolute_difference_as_percent_of_the_mean_size": 3.4}, "LAK against r²SCAN": {"on_each_pair's_order": {"agree": 0, "disagree": 0, "too_close_to_tell": 15}, "mean_difference": 0.00467, "mean_absolute_difference_as_percent_of_the_mean_size": 2.0}}}, {"quantity": "the electrons' optical mass over that of the undoped host's rigid bands with as many, less one, in %", "methods_and_checks": ["Plane-wave PAW calculations in VASP 6.6.1 (our patched build) of ordered supercells with the undoped lattice, on r²SCAN's structures (with rVV10 in a layered host), with no spin–orbit coupling. Our own script unfolds their bands onto the host's. Between two shapes of cell, for 120 donors and acceptors in r²SCAN, the dopant's effect on the Fermi level differed by a median of 0.006 eV (2% of its depth), and for one in ten by over 0.04 eV (9%). Its effect on the mass differed by under 4% of the mass for nine in ten."], "agreement": {"margin": 8.0, "all methods": {"on_each_pair's_order": {"agree": 0, "disagree": 0, "too_close_to_tell": 15}}, "TASK against r²SCAN": {"on_each_pair's_order": {"agree": 0, "disagree": 0, "too_close_to_tell": 15}, "mean_difference": 0.667, "mean_absolute_difference_as_percent_of_the_mean_size": null}, "LAK against r²SCAN": {"on_each_pair's_order": {"agree": 0, "disagree": 0, "too_close_to_tell": 15}, "mean_difference": 0.0, "mean_absolute_difference_as_percent_of_the_mean_size": null}}}, {"quantity": "the rise of the vertical absorption edge with electrons, at the undoped lattice, in eV", "methods_and_checks": ["Plane-wave PAW calculations in VASP 6.6.1 (our patched build) of ordered supercells with the undoped lattice, on r²SCAN's structures (with rVV10 in a layered host), with no spin–orbit coupling. Our own script unfolds their bands onto the host's. None of these functionals has the carriers' dynamical screening, which narrows a real doped crystal's gap, and only the hybrid has part of their exchange. The rise of the absorption edge, or of the Fermi level over the valence edge, missed our check: for 10 donors in oxides and GaN, HSE06's was always above the measured one, by a median of 0.24 eV, or 82%, and the meta-GGAs' by 0.23 to 0.29 eV. It had the right order in 39 of the 41 pairs of one lab's samples that differ by over 0.05 eV."], "agreement": {"margin": 0.03, "all methods": {"on_each_pair's_order": {"agree": 12, "disagree": 0, "too_close_to_tell": 3}}, "TASK against r²SCAN": {"on_each_pair's_order": {"agree": 12, "disagree": 0, "too_close_to_tell": 3}, "mean_difference": -0.128, "mean_absolute_difference_as_percent_of_the_mean_size": 13.4}, "LAK against r²SCAN": {"on_each_pair's_order": {"agree": 13, "disagree": 0, "too_close_to_tell": 2}, "mean_difference": -0.0573, "mean_absolute_difference_as_percent_of_the_mean_size": 6.0}}}]}